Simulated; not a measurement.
{"formula": "Sr4Au2Zn", "space_group": "R-3m", "property": "Mössbauer parameters", "of": {"nucleus": "197Au"}, "method": {"name": "r²SCAN", "program": "dft", "known_error": "Those of linear gold(I) were 11 to 38% too small, and those of square-planar gold(III) up to 1.9 mm/s off, most of all where the measured one is near zero."}, "notes": ["Spin–orbit coupling is left out, which can move the gradients at and beside Au. In our tests it moved some heavy elements' by next to nothing, and Bi's in Bi₂Se₃ by over half.", "The line was fitted to shifts from −1.47 to +2.45 mm/s, so one outside that range may be further off."], "values": {"sites": {"Au": {"isomer_shift_mm_per_s": null, "quadrupole_splitting_mm_per_s": -1.22, "Vzz_1e21_V_per_m2": -11.5, "asymmetry": 0, "Vzz_axis": "along c (towards a neighbouring Zn)"}}}, "structure": {"cell": {"a": 5.367, "c": 28.332}, "sites": [["Sr", "6c", 0, 0, 0.2055], ["Sr", "6c", 0, 0, 0.3797], ["Au", "6c", 0, 0, 0.09], ["Zn", "3a", 0, 0, 0]], "relaxed_in": "r²SCAN", "starting_structure": "a calculated one from the Alexandria database"}, "ground_state": {"method": "r²SCAN", "program": "dft", "energy_above_hull_meV_per_atom": 54, "magnetic_order": "none"}, "notes_on_the_results": {"notes": ["The parameters are for atoms at rest. Velocities are for the γ ray of 77.3 keV. The splitting has the sign of eQVzz, for the ground level's tabulated quadrupole moment Q of +547 mb (Stone, IAEA, INDC(NDS)-0833, 2021).", "At Au the isomer shift comes out as +6.52 mm/s.", "By Löwdin's projections in the DFT code, Au's d orbitals hold 9.68 electrons, and dxy + dx²−y² − (dxz + dyz)/2 − dz² is +0.01, with z along the axis of Vzz. These counts move charge from anions to cations, so they compare only between sites with like neighbours, and to about 0.03 electron. A positive imbalance makes Vzz more positive, but uneven p orbitals, which aren't counted, often outweigh it.", "The isomer shift is against a source in Pt, from the density at the nucleus by a straight line that is fitted to the measured shifts of 12 sites. It misses those by nearly a fifth of their range, so the shift isn't given as a value."]}, "run_times": {"this_property": ["r²SCAN single point with electric field gradients (7 atoms, 2,025 k-points): 2.1 min on 4 vCPUs (Intel Xeon).", "r²SCAN single point with electric field gradients on a coarser k-mesh as a check (7 atoms, 864 k-points): 19 s on 4 vCPUs (Intel Xeon).", "r²SCAN single point (7 atoms, 400 k-points): 20 s on 4 vCPUs (AMD EPYC).", "Together these used 11 vCPU-minutes."]}}